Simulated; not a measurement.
{"formula": "LaMn3Ti4O12", "space_group": "Im-3", "property": "plasma frequency and Fermi velocity", "method": {"name": "r²SCAN+U (U = 1.7 eV on Mn and 1.4 eV on Ti)", "program": "The DFT code and BoltzTraP2 26.3.1", "known_error": "In our tests on 28 metals, its plasma frequencies missed the measured ones by 13% in the median and were mostly too high, most of all in the magnets Fe and FeSn, at 1.7 and 2.6 times the measured."}, "notes": ["BoltzTraP2 interpolated the bands from 57 irreducible k-points. The sums over the Fermi surface are at 300 K, without spin–orbit coupling. The plasma frequency is Drude's, unscreened. All electrons are taken to have one mean free path λ, which isn't calculated. Correlations that make electrons heavier are left out.", "These figures depend on the U, and this method can leave a real Mott insulator metallic.", "These are the figures of the magnetic order that is given, and can change much with that order.", "The remaining notes are on the crystal's structure and ground state.", "r²SCAN+U can choose the wrong magnetic order, or give one to a crystal that really has none."], "caution": "The crystal's structure or ground state is in some doubt; see the notes after the results.", "structure": {"cell": {"a": 7.589}, "sites": [["La", "2a", 0, 0, 0], ["Mn", "6b", 0, 0.5, 0.5], ["Ti", "8c", 0.25, 0.25, 0.25], ["O", "24g", 0, 0.1896, 0.2951]], "relaxed_in": "r²SCAN+U (U = 1.7 eV on Mn and 1.4 eV on Ti)", "starting_structure": "a calculated one from the Materials Project"}, "values": {"plasma_frequency_eV": 1.63, "rms_fermi_velocity_1e5_m_per_s": 2.77, "resistivity_times_mean_free_path_1e-16_ohm_m2": 52.2, "spin_polarisation_of_current_percent": 100}, "ground_state": {"method": "r²SCAN+U", "program": "dft", "energy_above_hull_meV_per_atom": 31, "magnetic_order": "ferromagnetic", "kind_of_order_is_decided_in_this_method": false}, "notes_on_the_results": {"notes": ["The mean plasma frequency is 1.63 eV for the majority spin and 0.02 eV for the minority spin, which add in squares. In these sums the two spins have 0.14 and 0.00 states per eV and atom. With one relaxation time, the current's spin polarisation is 100%, in favour of the majority spin.", "The remaining notes are on the crystal's structure and ground state.", "The lowest calculated mixture of competing phases rests on the fitted energy of Mn, with which that metal's compounds are usually off by 0.1 eV for each of its atoms, and seldom by over 0.3. Alloys and other metal-rich compounds of Mn are left out in r²SCAN+U, and one of them might lower the mixture.", "The magnetic order is undecided, since the lowest states are too close to rank with confidence.", "The ground state's Fermi level lies about 0.8 eV above a gap of about 0.8 eV, with 1 electron between them for every 20 atoms.", "The crystal comes out as a metal with its U, which suits insulators: a U favours moments, and an order of charges or orbitals that would open a gap can be missed."]}, "run_times": {"this_property": ["r²SCAN+U single point with band energies, 3 runs (20 atoms, 8×8×8 k-mesh, spin-polarised): from 15 s (bands at 24 k-points) to 56 s (bands at 320 k-points) on 16 vCPUs (AMD EPYC), summing to 87 s.", "BoltzTraP2, band interpolation and Boltzmann transport, 2 runs (20 atoms, 7 bands): 4 s (24 irreducible k-points) and 4 s (57 irreducible k-points) on 4 vCPUs.", "Together these used 24 vCPU-minutes."]}}